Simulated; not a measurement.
{"formula": "La3Pd2Au9", "space_group": "Immm", "property": "Mössbauer parameters", "of": {"nucleus": "197Au"}, "method": {"name": "r²SCAN", "program": "dft", "known_error": "Those of linear gold(I) were 11 to 38% too small, and those of square-planar gold(III) up to 1.9 mm/s off, most of all where the measured one is near zero."}, "notes": ["Spin–orbit coupling is left out, which can move the gradients at and beside Au. In our tests it moved some heavy elements' by next to nothing, and Bi's in Bi₂Se₃ by over half.", "Where the asymmetry is near 1, the signs and Vzz's axis say little.", "The line was fitted to shifts from −1.47 to +2.45 mm/s, so one outside that range may be further off."], "values": {"sites": {"Au1": {"isomer_shift_mm_per_s": null, "quadrupole_splitting_mm_per_s": 2.15, "Vzz_1e21_V_per_m2": 19.2, "asymmetry": 0.59, "Vzz_axis": "along c"}, "Au2": {"isomer_shift_mm_per_s": null, "quadrupole_splitting_mm_per_s": 2.5, "Vzz_1e21_V_per_m2": 23.6, "asymmetry": 0.0, "Vzz_axis": "at 73° to its shortest bond (to Au)"}, "Au3": {"isomer_shift_mm_per_s": null, "quadrupole_splitting_mm_per_s": 2.02, "Vzz_1e21_V_per_m2": 16.7, "asymmetry": 0.96, "Vzz_axis": "towards a neighbouring Au"}}}, "structure": {"cell": {"a": 4.607, "b": 9.97, "c": 13.026}, "sites": [["La", "2a", 0, 0, 0], ["La", "4i", 0, 0, 0.3043], ["Pd", "4h", 0, 0.1669, 0.5], ["Au", "2d", 0.5, 0, 0.5], ["Au", "8l", 0, 0.2766, 0.1234], ["Au", "8l", 0, 0.3636, 0.3389]], "relaxed_in": "r²SCAN", "starting_structure": "a calculated one from the Alexandria database"}, "ground_state": {"method": "r²SCAN", "program": "dft", "energy_above_hull_meV_per_atom": 43, "magnetic_order": "none"}, "notes_on_the_results": {"notes": ["The parameters are for atoms at rest. Velocities are for the γ ray of 77.3 keV. The splitting has the sign of eQVzz, for the ground level's tabulated quadrupole moment Q of +547 mb (Stone, IAEA, INDC(NDS)-0833, 2021). A site's number counts its element's sites in the structure's order.", "At Au1 the isomer shift comes out as +2.58 mm/s.", "At Au2 the isomer shift comes out as +3.52 mm/s.", "At Au3 the isomer shift comes out as +3.68 mm/s.", "By Löwdin's projections in the DFT code, Au1's d orbitals hold 9.69 electrons, and dxy + dx²−y² − (dxz + dyz)/2 − dz² is +0.01, with z along the axis of Vzz; Au2's d orbitals hold 9.70 electrons, and dxy + dx²−y² − (dxz + dyz)/2 − dz² is +0.01, with z along the axis of Vzz; Au3's d orbitals hold 9.68 electrons, and dxy + dx²−y² − (dxz + dyz)/2 − dz² is −0.02, with z along the axis of Vzz. These counts move charge from anions to cations, so they compare only between sites with like neighbours, and to about 0.03 electron. A positive imbalance makes Vzz more positive, but uneven p orbitals, which aren't counted, often outweigh it.", "The isomer shift is against a source in Pt, from the density at the nucleus by a straight line that is fitted to the measured shifts of 12 sites. It misses those by nearly a fifth of their range, so the shift isn't given as a value."]}, "run_times": {"this_property": ["r²SCAN single point with electric field gradients (14 atoms, 675 k-points): 2.8 min on 4 vCPUs (Intel Xeon).", "r²SCAN single point with electric field gradients on a coarser k-mesh as a check (14 atoms, 288 k-points): 1.9 min on 4 vCPUs (Intel Xeon).", "r²SCAN single point (14 atoms, 288 k-points): 11 s on 16 vCPUs (AMD EPYC).", "Together these used 22 vCPU-minutes."]}}